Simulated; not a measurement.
{"formula": "BaGdCuTe3", "space_group": "Cmcm", "property": "phonon spectrum", "method": {"name": "harmonic phonons by finite displacements in r²SCAN+rVV10", "program": "The DFT code for the forces and phonopy 4.13 for the interpolation, with our own scripts for the force constants and sums", "known_error": "In our tests of r²SCAN on magnetic insulators, mostly with a U, the highest optical frequency at Γ, without any longitudinal shift, was typically 1% from the measured one and at worst 35% (17 crystals), and the entropy, which lacks the spins' part, up to 22% too low (4)."}, "notes": ["The force constants are from frozen waves at 6 distinct wavevectors, on a superlattice that is at least 8 Å across.", "The LO–TO splitting is from Born charges and ε∞ found by perturbation theory with PBEsol, on the crystal as relaxed in PBEsol, so the longitudinal modes and the highest frequency are less sure than the rest.", "The optical frequencies at Γ are without the shift of the longitudinal modes.", "On a superlattice under 10 Å across the displacements may be off by 5% or more, since it has few of the long waves on which they rest.", "The sums over the modes are given whether or not the crystal survives to each temperature, and leave out anharmonicity, thermal expansion and the spins' part.", "An instability between the calculated wavevectors could be missed, as could a weak one to a uniform strain.", "The Debye temperature is that of a Debye spectrum with the same mean frequency, and can lie far from the usual one, which rests on the sound waves.", "The dispersion's lines are in the reciprocal axes of the conventional cell, and run from Γ up to the wave that doubles the primitive cell. A point with * is interpolated, which is least sure for the lowest branches, and can make a real mode imaginary. At ζ = 0 the longitudinal modes have their shift for that direction. On a superlattice under 10 Å across, a low mode with * can be off by half or more, as one was in our test of HfVGe.", "Wavevectors q are in the reciprocal axes of the conventional cell. After ≡ comes the shortest equivalent one.", "The values leave out spin–orbit coupling.", "The remaining notes are on the crystal's structure and ground state.", "Without spin–orbit coupling, a narrow gap in r²SCAN+rVV10 of a compound of Sb, Te, Hg or Tl can be too wide as well as too narrow.", "With spin–orbit coupling a gap in r²SCAN+rVV10 is usually too narrow, so it needn't be nearer the real one than the gap without.", "r²SCAN+rVV10 can choose the wrong magnetic order, or give one to a crystal that really has none."], "caution": "The crystal's structure or ground state is in some doubt; see the notes after the results.", "structure": {"cell": {"a": 4.427, "b": 14.799, "c": 11.428}, "sites": [["Ba", "4c", 0, 0.2513, 0.25], ["Gd", "4a", 0, 0, 0], ["Cu", "4c", 0, 0.5331, 0.25], ["Te", "4c", 0, 0.9306, 0.25], ["Te", "8f", 0, 0.3618, 0.5633]], "relaxed_in": "r²SCAN+rVV10", "starting_structure": "a calculated one from the Materials Project"}, "values": {"has_imaginary_modes": false, "highest_frequency_cm-1": 169, "optical_frequencies_at_gamma_cm-1": [33, 44, 45, 51, 54, 55, 58, 70, 71, 75, 77, 84, 84, 87, 101, 108, 108, 110, 114, 117, 123, 123, 124, 124, 125, 126, 137, 141, 143, 144, 145, 151, 152], "highest_longitudinal_frequency_at_gamma_cm-1": 169, "frequencies_at_zone_boundary_cm-1": {"q = (1, 0, 0) ≡ (0, 1, 0)": [10, 34, 35, 41, 46, 46, 47, 49, 51, 52, 61, 63, 70, 79, 85, 89, 91, 99, 106, 111, 114, 116, 117, 122, 124, 125, 125, 126, 135, 136, 138, 140, 142, 151, 153, 161], "q = (0, 0, 1/2)": [18, 18, 26, 26, 43, 43, 51, 51, 65, 65, 75, 75, 79, 79, 81, 81, 88, 88, 104, 104, 113, 113, 120, 120, 124, 124, 125, 125, 136, 136, 140, 140, 144, 144, 167, 167], "q = (1, 0, 1/2) ≡ (0, 1, 1/2)": [32, 32, 40, 40, 40, 40, 48, 48, 54, 54, 72, 72, 75, 75, 81, 81, 96, 96, 103, 103, 113, 113, 119, 119, 126, 126, 127, 127, 131, 131, 136, 136, 154, 154, 160, 160], "q = (1/2, 1/2, 0)": [45, 47, 48, 54, 54, 55, 59, 60, 63, 68, 70, 76, 78, 80, 80, 95, 102, 103, 114, 115, 117, 119, 122, 123, 123, 126, 126, 130, 133, 134, 136, 139, 140, 144, 145, 151], "q = (1/2, 1/2, 1/2)": [48, 48, 52, 52, 56, 56, 63, 63, 66, 66, 75, 75, 78, 78, 83, 83, 100, 100, 114, 114, 117, 117, 121, 121, 124, 124, 129, 129, 131, 131, 136, 136, 145, 145, 153, 153]}, "dispersion_cm-1": {"(ζ, 0, 0)": {"ζ = 0": [0, 0, 0, 33, 44, 45, 52, 54, 55, 58, 70, 71, 75, 77, 84, 84, 87, 101, 108, 108, 110, 117, 122, 123, 123, 124, 125, 126, 137, 141, 143, 144, 145, 149, 151, 152], "ζ = 1/2*": [45, 47, 51, 52, 53, 58, 59, 60, 65, 66, 68, 76, 77, 80, 81, 96, 103, 106, 111, 115, 118, 121, 121, 123, 123, 125, 127, 129, 133, 134, 136, 139, 140, 144, 145, 150], "ζ = 1": [10, 34, 35, 41, 46, 46, 47, 49, 51, 52, 61, 63, 70, 79, 85, 89, 91, 99, 106, 111, 114, 116, 117, 122, 124, 125, 125, 126, 135, 136, 138, 140, 142, 151, 153, 161]}, "(0, ζ, 0)": {"ζ = 0": [0, 0, 0, 33, 44, 45, 51, 54, 55, 58, 70, 73, 75, 77, 84, 84, 96, 101, 108, 110, 110, 114, 117, 123, 123, 125, 125, 126, 128, 137, 141, 143, 144, 149, 152, 158], "ζ = 1/2*": [11, 25, 33, 34, 43, 45, 47, 48, 51, 61, 61, 66, 73, 82, 85, 88, 95, 100, 107, 110, 111, 114, 117, 122, 124, 124, 125, 125, 134, 136, 138, 143, 145, 148, 152, 160], "ζ = 1": [10, 34, 35, 41, 46, 46, 47, 49, 51, 52, 61, 63, 70, 79, 85, 89, 91, 99, 106, 111, 114, 116, 117, 122, 124, 125, 125, 126, 135, 136, 138, 140, 142, 151, 153, 161]}, "(0, 0, ζ)": {"ζ = 0": [0, 0, 0, 34, 44, 45, 51, 54, 55, 61, 70, 71, 75, 77, 84, 87, 88, 101, 108, 108, 110, 114, 117, 123, 123, 124, 125, 126, 134, 137, 141, 143, 144, 145, 151, 169], "ζ = 1/4*": [8, 14, 23, 31, 37, 49, 51, 51, 60, 64, 68, 74, 76, 77, 82, 86, 88, 100, 102, 107, 111, 114, 118, 122, 123, 124, 124, 126, 135, 138, 138, 141, 144, 145, 159, 169], "ζ = 1/2": [18, 18, 26, 26, 43, 43, 51, 51, 65, 65, 75, 75, 79, 79, 81, 81, 88, 88, 104, 104, 113, 113, 120, 120, 124, 124, 125, 125, 136, 136, 140, 140, 144, 144, 167, 167]}}, "density_of_states": {"bin_width_cm-1": 10, "percent_of_modes": [0, 0, 1, 3, 8, 11, 7, 7, 7, 4, 7, 7, 16, 11, 7, 5, 1]}, "mean_frequency_cm-1": 97, "mean_frequency_by_element_cm-1": {"Ba": 78, "Gd": 97, "Cu": 101, "Te": 103}, "debye_temperature_of_the_mean_frequency_K": 187, "widest_gap_cm-1": 0, "zero_point_energy_meV_per_atom": 18.1, "vibrational_free_energy_meV_per_atom": {"50 K": 17, "100 K": 9, "200 K": -22, "298 K": -64, "600 K": -239, "1000 K": -531}, "vibrational_entropy_J_per_K_mol_atoms": {"50 K": 8.6, "100 K": 20.9, "200 K": 36.6, "298 K": 46.3, "600 K": 63.5, "1000 K": 76.2}, "isochoric_heat_capacity_J_per_K_mol_atoms": {"50 K": 13.7, "100 K": 20.9, "200 K": 23.8, "298 K": 24.4, "600 K": 24.8, "1000 K": 24.9}, "isochoric_specific_heat_at_298_K_J_per_g_K": 0.198, "mean_on_site_force_constant_N_per_m": {"Ba": 55, "Gd": 102, "Cu": 43, "Te": 89}, "rms_displacement_along_one_axis_at_298_K_Å": {"Ba": 0.122, "Gd": 0.103, "Cu": 0.14, "Te": 0.104}, "rms_displacement_along_one_axis_at_0_K_Å": {"Ba": 0.043, "Gd": 0.037, "Cu": 0.056, "Te": 0.04}, "rms_displacement_by_axis_at_298_K_Å": {"Ba": {"a": 0.096, "b": 0.12, "c": 0.146}, "Gd": {"a": 0.098, "b": 0.11, "c": 0.101}, "Cu": {"a": 0.147, "b": 0.135, "c": 0.138}, "Te": {"a": 0.099, "b": 0.106, "c": 0.108}}}, "measured": ["Measured: Debye temperature 183 K (calorimetric, T³ term of the low-temperature heat capacity)."], "ground_state": {"method": "r²SCAN+rVV10", "program": "dft", "energy_above_hull_meV_per_atom": 0, "magnetic_order": "antiferromagnetic", "kind_of_order_is_decided_in_this_method": false}, "notes_on_the_results": {"notes": ["The zone's boundary is listed only where a wave doubles the cell. The softest mode there has 45% of its kinetic energy on Te, 28% on Gd and 24% on Ba, and moves the atoms mostly along c.", "The spectrum has no gap wider than 6 cm⁻¹.", "The forces are those of its calculated antiferromagnetic order at 0 K.", "The remaining notes are on the crystal's structure and ground state.", "The magnetic order is undecided, since the lowest states are too close to rank with confidence.", "The gap depends on the order: in r²SCAN+rVV10 and on the same k-points, another state, with a net moment of 7.0 μB per formula unit, has a gap that is 0.20 eV narrower."]}, "run_times": {"this_property": ["r²SCAN+rVV10 single point, 56 runs (spin-polarised): from 34 s (12 atoms, 192 k-points) to 5.5 min (24 atoms, 96 k-points) on 16 vCPUs, summing to 2.4 h.", "PBEsol single point (12 atoms, 24 k-points, spin-polarised): 8 s on 4 vCPUs (AMD EPYC 9R45).", "PBEsol single point, 2 runs (12 atoms, spin-polarised): 16 s (120 k-points) and 20 s (160 k-points) on 16 vCPUs (AMD EPYC).", "PBEsol relaxation (12 atoms, 81 k-points, spin-polarised, 5 steps): 20 s on 16 vCPUs (AMD EPYC).", "PBEsol single point with band energies (12 atoms, 120 k-points, bands at 111 k-points, spin-polarised): 22 s on 16 vCPUs (AMD EPYC).", "PBEsol single point with band energies (12 atoms, 120 k-points, bands at 10 k-points, spin-polarised): 43 s on 4 vCPUs (Intel Xeon Platinum 8488C).", "PBEsol DFPT permittivity and Born charges with their ground state (12 atoms, 120 k-points, 864-point k-mesh for the field's response in a reduced basis, spin-polarised): 26 min on 32 vCPUs (Intel Xeon).", "phonopy, phonon spectrum and thermal properties from given force constants (12 atoms): 3 s on 4 vCPUs (AMD EPYC).", "phonopy, phonon density of states from given force constants (12 atoms): 2 s on 4 vCPUs (AMD EPYC).", "phonopy, phonon dispersion from given force constants (12 atoms): 2 s on 4 vCPUs (AMD EPYC).", "Together these used 52 vCPU-hours."]}}